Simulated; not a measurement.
{"formula": "ScPtAl4Ge2", "space_group": "R-3m", "property": "electric field gradients and quadrupole couplings", "method": {"name": "r²SCAN", "program": "our DFT code", "known_error": "In our tests on 74 crystals, 83 quadrupole couplings of various elements lay typically 10% from the measured ones, and within 25% four times in five, though small ones can be far off."}, "notes": ["The gradients are for atoms at rest. Vzz is the tensor's principal value of largest size. A coupling is the size of eQVzz/h, for the isotope's tabulated quadrupole moment Q (Stone, IAEA, INDC(NDS)-0833, 2021). A site's number counts its element's sites in the structure's order. The gradients are calculated with harder PAW data than usual, which can change the gradients at elements other than Pt by about a tenth.", "Spin–orbit coupling is left out, which can move the gradients at and beside Pt. In our tests it moved some heavy elements' by next to nothing, and Bi's in Bi₂Se₃ by over half.", "The gradient at Pt is what is left of large parts that cancel. In our repeats of gradients over 0.3 × 10²¹ V/m² that passed our other checks, our DFT code's and VASP's sizes differed by over a quarter at 3 of 36 sites of Pd and 12 of 55 of Pt."], "caution": "Some of these results are doubtful; see the notes after them.", "structure": {"cell": {"a": 4.114, "c": 30.373}, "sites": [["Sc", "3a", 0, 0, 0], ["Pt", "3b", 0, 0, 0.5], ["Al", "6c", 0, 0, 0.1929], ["Al", "6c", 0, 0, 0.4171], ["Ge", "6c", 0, 0, 0.2818]], "relaxed_in": "r²SCAN", "starting_structure": "a guess, made by putting other elements into another crystal's structure, and relaxing or resizing it with learned potentials"}, "values": {"sites": {"Sc": {"Vzz_1e21_V_per_m2": 0.3, "asymmetry": 0.0, "isotope": "45Sc", "quadrupole_coupling_size_MHz": 1.62, "highest_NQR_line_MHz": 0.347}, "Al1": {"Vzz_1e21_V_per_m2": 2.72, "asymmetry": 0.0, "isotope": "27Al", "quadrupole_coupling_size_MHz": 9.65, "highest_NQR_line_MHz": 2.9}, "Al2": {"Vzz_1e21_V_per_m2": -2.23, "asymmetry": 0.0, "isotope": "27Al", "quadrupole_coupling_size_MHz": 7.92, "highest_NQR_line_MHz": 2.38}, "Ge": {"Vzz_1e21_V_per_m2": -0.95, "asymmetry": 0.0, "isotope": "73Ge", "quadrupole_coupling_size_MHz": 4.51, "highest_NQR_line_MHz": 0.751}}}, "ground_state": {"method": "r²SCAN", "program": "our DFT code", "energy_above_hull_meV_per_atom": 0, "magnetic_order": "none"}, "notes_on_the_results": {"notes": ["At Pt, a coarser mesh of k-points changes the gradient by 10%.", "By Löwdin's projections, Pt's d orbitals hold 9.02 electrons, and dxy + dx²−y² − (dxz + dyz)/2 − dz² is +0.04, with z along the axis of Vzz. These counts move charge from anions to cations, so they compare only between sites with like neighbours, and to about 0.03 electron. A positive imbalance makes Vzz more positive, but uneven p orbitals, which aren't counted, often outweigh it.", "At Sc, Al1, Al2 and Ge, a coarser mesh of k-points may change the gradient by up to a quarter, or by 0.04 × 10²¹ V/m² where it is small."]}, "run_times": {"this_property": ["Our DFT code, r²SCAN single point with electric field gradients, 2 runs (8 atoms, 800 eV cutoff): 25 s (1,600 k-points) and 52 s (3,267 k-points) on 16 vCPUs (AMD EPYC).", "Our DFT code, r²SCAN single point (8 atoms, 722 k-points): 19 s on 4 vCPUs (AMD EPYC).", "Together these used 22 vCPU-minutes."]}}